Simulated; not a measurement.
{"material": "amorphous SiO₂/largely crystalline HfO₂ with an oxide layer of 75% Dy and 25% Ca", "family": "dipole layers between amorphous silica and largely crystalline hafnia", "design": {"dopant": "Ca", "codopant": "Dy", "share": 75}, "added_cations_1e14_per_cm2": {"Ca": 1.81, "Dy": 5.44}, "method": "Learned potentials made this structure. NEP89 quenched the two films, and PET-MAD relaxed them, and then, with every mass set to 25 u, melted the middle of the stack at 5000 K, held it at 3200 K for 4.5 ps, cooled it to 1400 K in 9 ps and then to 100 K, and relaxed it. r²SCAN in our DFT code at 500 eV (PAW, Γ point, dipole correction) then relaxed it for up to 12 steps, towards 0.12 eV/Å. Atoms tagged 0 stayed where the potentials put them, and those tagged 2 moved as one body. The undoped stacks' and crystalline oxides' values were calculated beforehand in our DFT code, with the same PAW files. A threshold shift is the vacuum step of a blank, which is the same stack with a layer of HfO₂, less this stack's. The learned potential is poor for open 4f shells, so it melted Y in place of Dy, and only the DFT relaxation tells the two apart. There Dy is trivalent, with its 4f electrons held in the core, so their levels are left out of the gap.", "check_against_measurements": "This method missed its check: for six elements, differences between mean shifts were 0.32 V off, where 0.25 was allowed and predicting no change gives 0.44. That supports a large change's direction, and not its size. The other quantities are unchecked. No measured shift was compared for Ca. Measured with Dy alone, in other stacks: about −0.25 V from a 1 nm cap, of which an unknown share reached the interface (Van Elshocht et al., Journal of Vacuum Science and Technology B 27, 209, 2009).", "limits": "There is no silicon channel, gate metal or fixed charge, and the layer was put at the interface by hand. The potentials have no explicit long-range electrostatics. PET-MAD's energies favour large dipoles more than r²SCAN's do, so it probably exaggerates differences between layers. The slab's free faces can set its gap. The melt's height is fixed by an assumed volume for each oxide, which the added thickness mostly repeats.", "note": "This is one small glass. Its step scatters from glass to glass by 0.6 to 1.2 V, depending on the layer, so only the mean of many is a prediction. A state's shares are as our DFT code divides it among the atoms, and another division would give other shares.", "caution": "Some of these results are doubtful; see the notes after them.", "zero_of_the_shifts": "The blank only adds HfO₂ to HfO₂, which should shift nothing, yet its vacuum step lies 0.26 ± 0.05 V from that of the stack with no layer, for an unknown cause. So the zero of these shifts is unsure by about that much, and those from the blank were mostly more negative than the measured ones.", "threshold_shift_of_all_cells_V": {"mean": -0.595, "standard_error": 0.078, "cells": 128, "mean_from_the_stack_with_no_layer": -0.33}, "r2SCAN": {"vacuum_step_hafnia_less_silica_eV": -0.567, "slab_gap_eV": 4.112, "highest_filled_state_shares": {"Si": 0.0, "O": 0.95, "Hf": 0.05, "Dy": 0.0, "Ca": 0.0}, "lowest_empty_state_shares": {"Si": 0.09, "O": 0.64, "Hf": 0.09, "Dy": 0.1, "Ca": 0.08}, "threshold_shift_V": -1.454, "largest_force_left_eV_per_angstrom": 0.066, "dopants": {"Ca": {"effective_coordination_number": 3.94, "oxygen_bond_angstrom": 2.298, "share_of_its_oxygens_on_Si": 0.78, "share_of_its_oxygens_on_Hf": 0.33}, "Dy": {"effective_coordination_number": 5.56, "oxygen_bond_angstrom": 2.3, "share_of_its_oxygens_on_Si": 0.32, "share_of_its_oxygens_on_Hf": 0.76}}, "Si_O_Si_bridges": 44, "oxygens_on_one_Si": 10, "O_O_bonds": 0}, "structure_from_the_learned_potentials": {"cell_angstrom": [10.5, 10.5, 29.0], "elements": "Si O O Si O O Si O O O O O O O O O O O Si Si O Si O O O O Si Si O O Si O O Si Si O Si O Si Si O O O O Si Si O O O O O O O Si Si O O O Si Si Si O O Si O O O Si O O O Si O Hf Hf O Hf O O O Hf O O Hf O O O O O O Hf Hf Hf O O O O Hf O Hf Hf O O Hf Hf O O Hf O Hf Hf O Hf O Hf O Hf O O O O O Hf O O Hf O O O Hf O O O O O O O O O O O Hf O Hf O O O Dy Ca O O O Dy O Dy Dy O O Ca O Dy O Dy", "tags": "1101100101110010011011110110010001000101000001111001001000110110100010101112221221122122211212112222111212211222211211112211221211212112212211121111111111111111111", "positions_angstrom": [[3.824, 7.053, 15.141], [4.956, 7.6, 11.849], [6.627, 9.704, 5.549], [8.901, 3.796, 11.291], [10.003, 7.571, 12.265], [6.718, 4.893, 7.743], [4.509, 2.993, 8.456], [5.873, 2.962, 9.333], [7.6, 8.615, 7.841], [0.45, 1.949, 13.132], [7.639, 6.645, 12.124], [6.925, 8.688, 10.627], [5.556, 5.339, 5.406], [1.045, 4.351, 6.067], [2.565, 7.492, 16.383], [8.348, 3.036, 8.406], [1.243, 9.675, 5.68], [7.707, 4.468, 10.37], [3.646, 6.672, 11.532], [0.204, 8.68, 6.457], [4.853, 5.845, 14.5], [1.933, 2.394, 12.666], [4.713, 5.584, 17.921], [0.909, 9.109, 10.728], [4.457, 6.346, 7.526], [8.351, 3.203, 12.653], [6.531, 7.891, 12.005], [7.862, 9.688, 6.626], [9.864, 2.401, 6.37], [3.45, 6.652, 9.949], [4.021, 10.445, 8.566], [7.293, 3.114, 5.958], [2.915, 6.08, 5.433], [0.759, 2.333, 9.835], [3.371, 5.82, 8.588], [4.822, 3.277, 6.877], [7.117, 3.914, 8.987], [0.648, 0.784, 9.375], [1.555, 5.878, 6.322], [9.075, 6.59, 11.301], [3.652, 4.265, 9.006], [3.831, 10.454, 5.445], [1.917, 5.953, 7.904], [3.85, 1.557, 8.655], [6.113, 4.17, 6.404], [3.638, 4.721, 13.791], [8.85, 7.183, 9.811], [2.324, 7.446, 12.125], [3.841, 8.47, 14.325], [1.891, 1.73, 6.298], [5.171, 9.845, 7.584], [1.891, 2.493, 10.997], [8.015, 0.734, 7.115], [0.844, 2.901, 6.803], [0.98, 8.329, 12.156], [9.223, 9.119, 5.948], [2.683, 10.059, 7.73], [0.941, 3.118, 8.416], [0.178, 9.766, 9.433], [8.034, 8.575, 9.426], [2.395, 0.167, 6.244], [6.813, 8.571, 13.447], [2.278, 3.787, 13.399], [8.362, 2.306, 6.936], [4.072, 9.925, 10.062], [4.749, 7.971, 5.527], [0.517, 7.113, 6.065], [4.431, 6.442, 5.911], [9.072, 9.788, 9.804], [0.293, 8.938, 8.064], [9.843, 2.718, 10.543], [5.069, 9.499, 5.985], [4.577, 3.496, 14.472], [4.126, 0.614, 17.981], [4.316, 1.532, 14.958], [3.635, 9.212, 21.774], [4.752, 7.463, 22.063], [6.117, 0.46, 23.536], [4.913, 7.492, 19.888], [3.634, 5.717, 21.775], [4.75, 0.462, 22.061], [10.144, 5.914, 17.784], [3.051, 1.341, 13.217], [7.416, 9.206, 23.164], [3.635, 2.214, 21.773], [10.229, 7.536, 19.883], [8.885, 5.709, 21.775], [6.162, 2.206, 21.577], [8.56, 0.456, 23.586], [5.314, 0.192, 13.928], [1.024, 5.85, 16.103], [2.167, 9.21, 23.168], [0.939, 5.668, 19.446], [3.311, 3.964, 23.587], [3.08, 0.366, 16.048], [2.057, 5.004, 17.628], [8.56, 3.955, 23.585], [4.75, 3.965, 22.061], [8.565, 7.458, 23.592], [7.412, 2.205, 23.162], [5.77, 9.259, 15.36], [7.686, 8.835, 15.947], [10.372, 4.283, 15.768], [2.164, 2.212, 23.163], [3.862, 7.692, 18.1], [0.868, 3.963, 23.537], [8.887, 9.206, 21.774], [1.054, 9.103, 19.415], [2.555, 1.856, 18.623], [10.004, 7.458, 22.067], [10.0, 3.957, 22.062], [0.916, 9.201, 21.584], [7.415, 5.707, 23.164], [0.163, 0.411, 19.933], [6.377, 9.219, 19.494], [3.316, 7.465, 23.594], [0.735, 2.284, 19.434], [7.844, 5.807, 15.879], [5.818, 0.618, 16.338], [7.957, 9.911, 18.574], [6.163, 9.204, 21.58], [6.123, 7.458, 23.537], [3.515, 3.819, 18.517], [9.209, 0.729, 14.936], [6.118, 3.961, 23.535], [2.164, 5.713, 23.167], [4.491, 2.664, 17.107], [0.912, 2.206, 21.579], [7.301, 7.343, 19.137], [9.071, 4.088, 17.545], [6.163, 5.708, 21.579], [2.602, 5.833, 14.669], [0.913, 5.706, 21.581], [10.007, 4.034, 19.727], [7.856, 3.014, 16.182], [3.311, 0.464, 23.586], [8.884, 2.205, 21.771], [5.053, 0.367, 19.794], [0.873, 7.457, 23.542], [0.869, 0.462, 23.537], [4.879, 4.062, 19.963], [6.12, 5.678, 19.466], [7.291, 4.573, 18.316], [10.001, 0.457, 22.062], [9.797, 5.172, 11.494], [5.015, 7.481, 16.246], [3.873, 5.261, 12.228], [8.428, 7.268, 14.535], [9.643, 0.223, 12.834], [0.964, 9.365, 13.382], [9.839, 2.232, 17.866], [10.432, 7.436, 15.441], [9.408, 2.854, 14.487], [2.033, 3.98, 19.896], [6.051, 4.596, 16.164], [1.436, 9.322, 15.72], [0.196, 9.218, 17.582], [2.806, 9.544, 18.447], [3.892, 9.928, 12.257], [2.213, 7.238, 19.262], [8.907, 7.883, 17.793], [5.219, 9.24, 17.817], [8.166, 0.791, 16.839]]}, "structure_after_r2SCAN": {"cell_angstrom": [10.5, 10.5, 29.0], "elements": "Si O O Si O O Si O O O O O O O O O O O Si Si O Si O O O O Si Si O O Si O O Si Si O Si O Si Si O O O O Si Si O O O O O O O Si Si O O O Si Si Si O O Si O O O Si O O O Si O Hf Hf O Hf O O O Hf O O Hf O O O O O O Hf Hf Hf O O O O Hf O Hf Hf O O Hf Hf O O Hf O Hf Hf O Hf O Hf O Hf O O O O O Hf O O Hf O O O Hf O O O O O O O O O O O Hf O Hf O O O Dy Ca O O O Dy O Dy Dy O O Ca O Dy O Dy", "tags": "1101100101110010011011110110010001000101000001111001001000110110100010101112221221122122211212112222111212211222211211112211221211212112212211121111111111111111111", "positions_angstrom": [[3.722, 7.512, 14.896], [4.956, 7.711, 11.729], [6.627, 9.704, 5.549], [8.874, 3.79, 11.316], [10.039, 7.615, 12.263], [6.718, 4.893, 7.743], [4.509, 2.993, 8.456], [5.877, 2.953, 9.316], [7.6, 8.615, 7.841], [0.551, 2.167, 13.101], [7.621, 6.777, 12.12], [6.914, 8.743, 10.507], [5.556, 5.339, 5.406], [1.045, 4.351, 6.067], [2.377, 8.112, 15.994], [8.348, 3.036, 8.406], [1.243, 9.675, 5.68], [7.67, 4.438, 10.4], [3.594, 6.887, 11.435], [0.204, 8.68, 6.457], [4.764, 6.262, 14.305], [1.982, 2.689, 12.589], [4.491, 6.036, 17.615], [0.927, 9.02, 10.572], [4.457, 6.346, 7.526], [8.43, 3.052, 12.658], [6.508, 8.029, 11.909], [7.862, 9.688, 6.626], [9.864, 2.401, 6.37], [3.372, 6.77, 9.865], [4.021, 10.445, 8.566], [7.293, 3.114, 5.958], [2.915, 6.08, 5.433], [0.753, 2.397, 9.842], [3.371, 5.82, 8.588], [4.822, 3.277, 6.877], [7.117, 3.914, 8.987], [0.697, 0.819, 9.472], [1.555, 5.878, 6.322], [9.078, 6.65, 11.339], [3.652, 4.265, 9.006], [3.831, 10.454, 5.445], [1.917, 5.953, 7.904], [3.85, 1.557, 8.655], [6.113, 4.17, 6.404], [3.583, 5.082, 13.676], [8.88, 7.207, 9.826], [2.333, 7.668, 12.127], [3.939, 8.883, 14.047], [1.891, 1.73, 6.298], [5.171, 9.845, 7.584], [1.881, 2.78, 10.933], [8.015, 0.734, 7.115], [0.844, 2.901, 6.803], [0.946, 8.499, 12.09], [9.223, 9.119, 5.948], [2.683, 10.059, 7.73], [0.941, 3.118, 8.416], [0.187, 9.808, 9.402], [8.076, 8.596, 9.401], [2.395, 0.167, 6.244], [6.788, 8.856, 13.25], [2.239, 4.056, 13.426], [8.362, 2.306, 6.936], [4.084, 9.911, 10.039], [4.749, 7.971, 5.527], [0.517, 7.113, 6.065], [4.431, 6.442, 5.911], [9.081, 9.846, 9.758], [0.293, 8.938, 8.064], [9.813, 2.723, 10.535], [5.069, 9.499, 5.985], [4.624, 3.909, 14.265], [3.876, 1.172, 17.691], [4.35, 1.959, 14.739], [3.336, 9.781, 21.451], [4.454, 8.033, 21.74], [5.819, 1.03, 23.212], [4.611, 8.036, 19.552], [3.335, 6.286, 21.452], [4.451, 1.032, 21.737], [9.967, 6.48, 17.501], [3.183, 1.691, 12.985], [7.117, 9.775, 22.841], [3.336, 2.784, 21.45], [9.95, 8.106, 19.574], [8.587, 6.279, 21.452], [5.863, 2.776, 21.254], [8.261, 1.026, 23.262], [5.412, 0.598, 13.782], [0.877, 6.483, 15.842], [1.869, 9.78, 22.844], [0.702, 6.218, 19.157], [3.012, 4.534, 23.264], [2.983, 0.861, 15.738], [1.858, 5.596, 17.349], [8.261, 4.524, 23.261], [4.451, 4.534, 21.738], [8.266, 8.028, 23.268], [7.114, 2.775, 22.838], [5.644, 9.704, 15.277], [7.551, 9.289, 15.752], [10.148, 5.034, 15.333], [1.866, 2.782, 22.84], [3.553, 8.256, 17.782], [0.57, 4.532, 23.214], [8.588, 9.775, 21.451], [0.775, 9.686, 19.128], [2.306, 2.408, 18.297], [9.705, 8.027, 21.743], [9.701, 4.527, 21.738], [0.617, 9.77, 21.26], [7.116, 6.276, 22.841], [-0.129, 1.01, 19.599], [6.078, 9.74, 19.196], [3.018, 8.034, 23.27], [0.497, 2.862, 19.103], [7.703, 6.271, 15.913], [5.754, 1.14, 16.174], [7.689, 10.439, 18.366], [5.865, 9.774, 21.256], [5.824, 8.028, 23.214], [3.276, 4.357, 18.217], [9.528, 0.952, 14.971], [5.82, 4.53, 23.212], [1.866, 6.282, 22.844], [4.318, 3.18, 16.853], [0.613, 2.776, 21.256], [7.011, 7.866, 18.858], [8.811, 4.734, 17.225], [5.864, 6.277, 21.256], [2.529, 6.237, 14.503], [0.614, 6.276, 21.258], [9.749, 4.591, 19.388], [7.752, 3.472, 15.874], [3.012, 1.033, 23.262], [8.586, 2.775, 21.448], [4.767, 0.885, 19.494], [0.575, 8.027, 23.219], [0.57, 1.032, 23.213], [4.604, 4.602, 19.668], [5.852, 6.198, 19.154], [7.047, 4.991, 18.116], [9.702, 1.026, 21.738], [9.712, 5.187, 11.571], [4.845, 7.895, 16.075], [3.766, 5.442, 12.078], [8.305, 7.622, 14.421], [9.509, 0.681, 12.66], [0.812, 9.69, 13.149], [9.778, 2.875, 17.392], [10.228, 8.068, 15.281], [9.617, 3.15, 14.509], [1.788, 4.529, 19.594], [5.868, 4.982, 15.972], [0.981, 10.058, 15.475], [-0.156, 9.857, 17.36], [2.519, 10.106, 18.13], [4.012, 10.211, 12.192], [1.913, 7.819, 18.936], [8.674, 8.376, 17.585], [4.947, 9.778, 17.478], [8.118, 1.238, 16.678]]}, "notes_on_the_results": {"known_limit": "Where our DFT code holds a lanthanide's 4f shell in the core, it uses pslibrary's PAW files with an added f projector. That projector was set by agreement with VASP, so a repeat in VASP isn't wholly independent. "}, "run_times": ["melt and quench of 2 cells with the learned potential PET-MAD, 64 runs (163 atoms): 2,611 to 8,496 s each on 4 vCPUs (AMD EPYC, Intel Xeon).", "r²SCAN relaxation in our DFT code, 128 runs (163 atoms): 133 to 1,072 s each on 16 vCPUs (AMD EPYC, Intel Xeon).", "HSE06 single point in our DFT code, 4 runs (163 atoms): 507 to 1,267 s each on 16 vCPUs (AMD EPYC, Intel Xeon)."]}